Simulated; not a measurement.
{"formula": "Ca3PdP2", "space_group": "Pnma", "property": "Bader charges", "method": {"name": "r²SCAN, with Bader's analysis of the density", "program": "our DFT code", "known_error": "In our tests on over 100 crystals, our DFT code's and VASP's mean charges of an element differed by 0.01 e in the median, and by about 0.3 e at most, in perchlorates, where our DFT code's match a calculation with all the electrons."}, "notes": ["Sites are numbered by element in the order of the structure's list, and are given only where an element's atoms differ by 0.05 e or more.", "A Bader charge is not an oxidation state: in a salt it's usually smaller, and in an alloy it also counts how the atoms share the space.", "Our own script averages the atoms' charges, and gives any maximum of the density on a bond between two like atoms of a non-metal or metalloid to those atoms."], "caution": "The crystal's structure or ground state is in some doubt; see the notes after the results.", "values": {"mean_charges_e": {"Ca": 1.39, "Pd": -0.77, "P": -1.71}, "charges_of_unlike_sites_e": {"P1": -1.83, "P2": -1.58}, "mean_basin_volumes_Å3": {"Ca": 14.6, "Pd": 23.9, "P": 34.1}}, "structure": {"cell": {"a": 11.334, "b": 4.234, "c": 11.33}, "sites": [["Ca", "4c", 0.0546, 0.25, 0.1228], ["Ca", "4c", 0.2107, 0.25, 0.8093], ["Ca", "4c", 0.3787, 0.25, 0.0542], ["Pd", "4c", 0.1285, 0.25, 0.3667], ["P", "4c", 0.3106, 0.25, 0.4918], ["P", "4c", 0.4836, 0.25, 0.8121]], "relaxed_in": "r²SCAN", "starting_structure": "a calculated one from the Alexandria database"}, "ground_state": {"method": "r²SCAN", "program": "our DFT code", "energy_above_hull_meV_per_atom": 11, "magnetic_order": "none"}, "notes_on_the_results": {"notes": ["The remaining notes are on the crystal's structure and ground state.", "In r²SCAN, a gap as narrow as this crystal's is often half the real one, or less."]}, "run_times": {"this_property": ["Our DFT code, r²SCAN single point with Bader charges (24 atoms, 84 k-points): 19 s on 16 vCPUs (AMD EPYC)."]}}